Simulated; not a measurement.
{"formula": "PbLaO2Cl", "space_group": "P2_1/m", "property": "refractive index and optical absorption", "method": {"name": "r²SCAN by independent particles, moved to HSE06's gap, without excitons, local fields, phonons or spin–orbit coupling", "program": "dft", "known_error": "In our tests on 54 crystals with direct gaps over 1.2 eV, it missed the refractive index measured below the gap by 3% on average, while Abbe numbers were about a quarter too high, and absorption near the edge was often only half the measured."}, "notes": ["If p, d or f levels of Pb form a band edge, spin–orbit coupling mixes them, which can brighten a weak or forbidden transition, though not one that parity forbids, and can shrink the spread between polarisations. r²SCAN misplaces the f levels of La, so the transitions from or to them are unreliable.", "The onsets share the error of HSE06's gap. In our tests on ten halides of Tl or Pb, HSE06 without spin–orbit coupling missed the measured gap by 0.3 eV on average, either way.", "In our tests on five halides of Tl or Pb, HSE06's gap with the coupling was 0.4 to 1.0 eV narrower than the measured one.", "Coordinates of k are in the reciprocal axes of the conventional cell.", "The remaining notes are on the crystal's structure and ground state.", "The gap in r²SCAN is typically 20 to 30% too narrow, by our tests.", "With spin–orbit coupling a gap in r²SCAN is usually too narrow, so it needn't be nearer the real one than the gap without."], "caution": "Some of these results are doubtful; see the notes after them.", "structure": {"cell": {"a": 6.971, "b": 4.098, "c": 8.363, "beta": 108}, "sites": [["Pb", "2e", 0.1815, 0.25, 0.4316], ["La", "2e", 0.1672, 0.25, 0.9083], ["O", "2e", 0.0071, 0.25, 0.1228], ["O", "2e", 0.9976, 0.25, 0.6196], ["Cl", "2e", 0.5585, 0.25, 0.1959]], "relaxed_in": "r²SCAN", "starting_structure": "a calculated one from the Alexandria database"}, "values": {"refractive_index_at_long_wavelengths": 1.99, "electronic_permittivity": 3.96, "refractive_index_at_589_nm": 2.04, "refractive_index_at_589_nm_by_polarisation": {"nearly perpendicular to the bc plane": 2.0, "at 5° from c": 2.06, "along b": 2.07}, "birefringence_at_long_wavelengths": 0.067, "birefringence_at_589_nm": 0.072, "abbe_number": 26, "onset_of_direct_absorption_at_1_per_μm_eV": 4.4, "onset_above_band_gap_eV": 0.16, "onset_of_direct_absorption_at_10_per_μm_eV": 5.0, "direct_absorption_at_589_nm_per_μm": 0, "efficiency_of_an_ideal_solar_cell_0.5_μm_thick_by_direct_absorption_percent": 0.0}, "ground_state": {"method": "r²SCAN", "program": "dft", "energy_above_hull_meV_per_atom": 24, "magnetic_order": "none"}, "notes_on_the_results": {"notes": ["Every transition is moved up by 0.63 eV, which makes the least direct gap 4.38 eV, as in HSE06. The band gap in HSE06 is 4.24 eV, and without phonons nothing is absorbed between the two.", "The transition across r²SCAN's least direct gap, at the zone-boundary point k = (0, 0, 0.5), is forbidden or nearly so: its Kane energy 2|p|²/m is under 0.01 eV. The first transition at that point whose mean Kane energy is 1 eV or more lies 1.18 eV higher.", "Some polarisation reaches 1 per μm at 4.39 eV, and at 4.91 eV all of them do, a spread of 0.52 eV. The first polarisation lies nearly perpendicular to the bc plane and the last along b, 90° apart.", "Up to 11 eV, the mean ε₂, smoothed by 0.1 eV, has peaks of 6.0 at 7.6 eV and 4.2 at 9.9 eV.", "Spin–orbit coupling, which is left out, narrows the least direct gap by 0.14 eV, and may move the onsets by as much."]}, "run_times": {"this_property": ["HSE06 single point with band energies (10 atoms, 30 k-points, bands at 7 k-points): 17 s on 16 vCPUs (Intel Xeon).", "r²SCAN single point with independent-particle optics (10 atoms, 72 k-points, 111 bands, k·p interpolation between the k-points): 63 s on 4 vCPUs (Intel Xeon).", "r²SCAN single point with independent-particle optics (10 atoms, 72 k-points, 1 k-point for the optics, 47 empty bands): 22 s on 4 vCPUs (Intel Xeon).", "Together these used 10 vCPU-minutes."]}}